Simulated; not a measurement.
{"property": "adsorption energy", "adsorbate": "SiMe2(NMe2)2", "adsorbate_name": "bis(dimethylamino)dimethylsilane", "adsorbate_formula": "C6H18N2Si", "surface": "bare monoclinic WO₃(001)", "series": ["Adsorption of SiMe2(NMe2)2 on bare oxides, changing the oxide"], "definition": "The energy of the slab with one adsorbate, less those of the relaxed clean slab and the free adsorbate, so that a negative one means binding. It has no zero-point, thermal or spin–orbit term.", "method": "Plane-wave PAW DFT, with a dipole correction and Gaussian smearing of 0.01 eV, extrapolated to none. r²SCAN+rVV10 relaxed the slabs at a cutoff of 570 eV with a shifted 2×2 mesh. rev-vdW-DF2, RPBE-D3 and HSE06-D3 are self-consistent single points on those structures, at 510 eV. D3 is the dftd3 library's, with zero damping for RPBE and Becke–Johnson damping for HSE06. The free adsorbate is in a box, at Γ, relaxed from a conformer that the learned potential OrbMol chose. The DFT code's cutoffs are the middle of a smooth edge, and its single points have its search for lower electronic states. Its runs with the adsorbate are spin-polarised, with a free moment. This state may have a partly filled band, so it and the clean slab also had single points with a shifted 4×4 mesh. Those lower its energy in r²SCAN+rVV10 by 0.18 eV (18% of the first value), and give the values here. The structures were relaxed on the first mesh, from which the levels, moments and other properties come too. The lowest few structures were ranked again on the denser mesh, which gives the other relaxed structures' energies.", "slab": "The slab was cut from the bulk crystal, with 4 layers of octahedra, of which the lowest 2 are held. Half of the outer W keep their upright O. Its back is bare and relaxed. Its cell has 96 O and 32 W, and one adsorbate on one side, which is 0.92 per nm².", "search": "The learned potential PET-MAD with D3 and another learned potential proposed poses from 240 starts and 48 further moves. DFT took a few steps in 10 trials, and went on to relax 4. The search was for the whole molecule, and didn't look for its reactions, whose products may lie much lower. Starts were put in contact, so a barrier may lie between the gas and a structure here.", "known_errors": "Against 25 measured energies of small molecules on bare MgO, TiO₂ and ZnO, r²SCAN+rVV10 passed our check. It missed them by 0.12 eV on average (20% of their mean), always binding too strongly, and changes between like cases by 0.08 eV (23%). The other methods' errors in the energies were 9% in rev-vdW-DF2, 17% in RPBE-D3, 24% in HSE06-D3 and 19% in ωB97M-V. None of those adsorbates had Si, so this case counts as unchecked. In 76 adsorptions of molecules on silicon and, less often, its oxide and nitride, mostly weak ones, the mean differences from our values corrected to CCSD(T) were 8% (0.05 eV) for r²SCAN+rVV10, 10% for rev-vdW-DF2, 12% for ωB97M-V, 15% for RPBE-D3 and 17% for HSE06-D3. In 70 random cases, two searches that were at least as thorough as this one differed by over 0.05 eV in five (by up to 1.2 eV, or about 50%), and in a sixth only one of them found a minimum with the molecule whole. So a lower structure is missed in a few per cent or more. In 25 cases, 1.3 to 2 times the area moved the energy by 0.02 eV on average (1%), and 0.19 at most. In 27 cases on nine crystalline faces, a slab half as thick again moved it by 0.01 eV on average (1%) and 0.08 at most, but on rutile TiO₂(110) the thickness moved it by up to 0.3 eV (12%).", "notes": ["The crystal's relaxed lattice is up to 2.5% from the measured one (Acta Cryst. B 25, 1420), and the slab's W planes lie 3 to 4% further apart than in that relaxed crystal."], "doubts": ["Some of these results are doubtful; see the notes after them."], "adsorption_energy_eV": {"r²SCAN+rVV10": -1.14, "rev-vdW-DF2": -1.06, "RPBE-D3": -1.21, "HSE06-D3": null}, "why_null": {"HSE06-D3": "It was run only on the first mesh, which is too coarse for this state."}, "agreement": "The 3 functionals agree on the sign. They span 0.15 eV, or 13% of r²SCAN+rVV10's value.", "energy_from_the_free_adsorbate_on_the_first_mesh_which_is_too_coarse_eV": {"r²SCAN+rVV10": -0.96, "rev-vdW-DF2": -0.86, "RPBE-D3": -1.03, "HSE06-D3": -0.85}, "log10_of_the_desorption_rate_per_s": {"about": "Only an estimate, which takes the binding energy for the barrier. Its prefactor of 1e16 per second is assumed, and could be off by two or three powers of ten. Each 0.1 eV of error in the energy is about another, and r²SCAN+rVV10 mostly binds too strongly, so the true rate is probably higher, and may lie outside the range. A reaction may come first.", "150 °C": {"r²SCAN+rVV10": 2, "range_over_the_functionals": [2, 3]}, "300 °C": {"r²SCAN+rVV10": 6, "range_over_the_functionals": [5, 7]}}, "in_r²SCAN+rVV10": {"geometry": {"about": "A bond here is a distance within 0.4 Å of the sum of two covalent radii, or 0.3 Å with H, and a partial one within about 0.7 Å.", "binding": "Its H is near enough to the surface's W for a long or partial bond.", "bonds_to_the_surface": {"adsorbate H (which had bonds to 1 C) to surface W (which had bonds to 5 O)": {"ang": [2.59], "bond_index_ICOBI": [0.02]}}, "height_of_its_lowest_C_over_the_outermost_O_ang": 1.07, "its_most_changed_bonds_free_and_adsorbed_ang": {"Si–N": [[1.724, 1.746], [1.724, 1.736]], "Si–C": [[1.871, 1.854], [1.871, 1.863]]}, "largest_move_in_the_slab_but_for_H_ang": {"O": 0.07}, "shortest_distance_to_its_periodic_images_ang": 4.1}, "parts_of_the_energy_on_the_first_mesh_eV": {"straining_the_slab": 0.03, "straining_the_adsorbate": 0.13, "between_its_periodic_images_without_the_slab": -0.01, "joining_the_two_in_those_shapes": -1.11}, "rVV10's_term_within_the_whole_eV": -0.52, "bader_charges_e": {"net_on_the_adsorbate's_atoms": 0.45, "at_its_closest_bonds_before_and_after": {"adsorbate H (which had bonds to 1 C)": [-0.03, -0.04], "surface W (which had bonds to 5 O)": [3.13, 3.1]}}, "dipole_of_the_free_adsorbate_debye": 0.06, "shift_of_the_vacuum_level_on_adsorption_eV": -1.54, "moments_muB": {"free_adsorbate": 0.0, "clean_slab": 0.0, "slab_with_the_adsorbate": 0.0, "of_which_on_the_adsorbate_by_hirshfeld": 0.41, "largest_on_an_atom_of_the_slab": {"W": -0.05}}, "other_relaxed_structures": [{"binding": "1 of its N is bonded to 1 W of the surface.", "closest_bonds": ["adsorbate N (which had bonds to 2 C and 1 Si) to surface W (which had bonds to 5 O), 2.61 Å"], "energy_from_the_same_zero_eV": -0.96}], "structure": {"about": "In Å, from the slab's nearest atom, with z along the outward normal.", "cell_ang": [[10.416, 0.0, 0.0], [-0.042, 10.416, 0.0], [0.0, 0.0, 37.0]], "adsorbate": ["Si 0.70 3.14 2.90", "C 0.86 1.30 3.06", "H 1.87 1.02 3.36", "H 0.17 0.94 3.83", "H 0.62 0.75 2.14", "C 1.00 3.99 4.52", "H 0.22 3.75 5.25", "H 1.06 5.08 4.44", "H 1.96 3.65 4.93", "C -1.54 2.86 1.27", "N -0.91 3.54 2.39", "C -1.66 4.69 2.83", "H -1.68 3.57 0.43", "H -0.93 2.03 0.92", "H -2.52 2.48 1.55", "H -1.76 5.43 2.03", "H -1.19 5.16 3.69", "H -2.68 4.39 3.13", "C 2.22 5.08 1.63", "N 1.91 3.67 1.77", "C 2.84 2.80 1.08", "H 1.44 5.69 2.08", "H 2.30 5.36 0.57", "H 3.19 5.32 2.10", "H 2.43 1.81 0.92", "H 3.80 2.70 1.62", "H 3.12 3.25 0.11"], "nearest_atoms_of_the_slab": ["O 0.00 0.00 0.00", "O -0.38 5.59 0.00", "W 2.48 2.99 -2.39", "O 3.95 4.14 -2.21", "O 1.39 4.38 -1.75", "O -1.22 4.11 -2.16", "O -1.48 1.54 -1.76", "O 5.18 5.20 0.02", "O 3.71 1.56 -2.15", "O 1.18 1.79 -1.70", "O 4.86 0.37 0.04", "O 3.71 6.75 -1.73", "W -2.62 2.88 -2.39", "O 1.14 7.05 -1.74", "W 0.01 0.30 -1.67", "W -0.10 5.61 -1.67", "O -3.79 4.35 -2.16", "W 5.20 5.51 -1.64", "O -4.05 1.84 -1.72"]}}, "orbital_levels_from_the_vacuum_eV": {"about": "A thin slab's edges differ from a thick crystal's, and may be those of either face. An empty level within 1.2 eV of the vacuum is left out.", "r²SCAN+rVV10": {"clean_slab_over_the_whole_zone": {"highest_filled": -8.24, "lowest_empty": -6.9}, "free_adsorbate": {"highest_filled": -4.92}, "clean_slab_on_the_mesh": {"highest_filled": -8.37, "lowest_empty": -6.31}, "with_the_adsorbate_on_the_mesh": {"highest_filled": -4.84, "lowest_empty": -4.81, "shares_of_those_on_the_adsorbate": [0.58, 0.41]}}, "HSE06": {"clean_slab_over_the_whole_zone": {"highest_filled": -8.99, "lowest_empty": -6.78}, "free_adsorbate": {"highest_filled": -5.62}, "clean_slab_on_the_mesh": {"highest_filled": -9.12, "lowest_empty": -6.17}, "with_the_adsorbate_on_the_mesh": {"highest_filled": -5.23, "lowest_empty": -5.13, "shares_of_those_on_the_adsorbate": [0.69, 0.3]}}}, "notes_on_the_results": {"doubts": ["With the adsorbate the slab has little or no gap in r²SCAN+rVV10, so the energy may depend more than usual on the cell, the mesh and the functional."]}, "runs_below": "They are those on the slab with its adsorbate, and any that ran out of memory. The references' had like inputs, and are left out with their warnings. The first steps were stopped after six on purpose, which the DFT code can call a failure.", "run_times": ["relaxations with a learned potential, and not DFT (155 atoms): 70 s on one shared H100.", "search for poses with the learned potential PET-MAD-S 1.6.0 and D3 (155 atoms): 2,204 s on 16 vCPUs (AMD EPYC).", "r²SCAN+rVV10 first steps from several poses in the DFT code, 3 runs (155 atoms): 891 to 1,815 s each on 8 vCPUs (AMD EPYC).", "r²SCAN+rVV10 relaxation, 4 runs (155 atoms): 496 to 2,165 s each on 8 vCPUs (Intel Xeon).", "r²SCAN+rVV10 single point, 5 runs (155 atoms): 755 to 5,109 s each on 16 vCPUs (AMD EPYC, Intel Xeon).", "r²SCAN+rVV10 relaxation (155 atoms): 1,001 s on 16 vCPUs (AMD EPYC).", "rev-vdW-DF2 and RPBE single points (155 atoms): 884 s on 16 vCPUs (AMD EPYC).", "HSE06 single point (155 atoms): 2,466 s on 32 vCPUs (Intel Xeon).", "r²SCAN+rVV10 single point, 2 runs (155 atoms): 436 to 1,061 s each on 32 vCPUs (AMD EPYC).", "rev-vdW-DF2 single point (155 atoms): 484 s on 32 vCPUs (AMD EPYC).", "RPBE single point (155 atoms): 404 s on 32 vCPUs (AMD EPYC)."]}